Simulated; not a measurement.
{"formula": "AgCuZrSe3", "space_group": "Cmcm", "property": "refractive index and optical absorption", "method": {"name": "r²SCAN by independent particles, moved to HSE06's gap, without excitons, local fields, phonons or spin–orbit coupling", "program": "dft", "known_error": "In our tests on 54 crystals with direct gaps over 1.2 eV, it missed the refractive index measured below the gap by 3% on average, while Abbe numbers were about a quarter too high, and absorption near the edge was often only half the measured."}, "notes": ["The onsets share the error of HSE06's gap. In our tests on nine compounds of Cu with an early transition metal, HSE06 was usually too wide, by 0.3 eV on average, and in two such oxides of Ag it was within 0.25.", "The remaining notes are on the crystal's structure and ground state.", "r²SCAN puts Cu's and Ag's filled d levels too high, so such a compound's gap is typically 0.6 to 1.1 eV too narrow, and can close."], "caution": "Some of these results are doubtful; see the notes after them.", "values": {"refractive_index_at_long_wavelengths": 3.5, "electronic_permittivity": 12.2, "refractive_index_at_589_nm": 4.4, "refractive_index_at_589_nm_by_polarisation": {"along a": 4.37, "along b": 3.76, "along c": 5.01}, "birefringence_at_long_wavelengths": 0.447, "birefringence_at_589_nm": 1.251, "abbe_number": null, "onset_of_direct_absorption_at_1_per_μm_eV": 0.96, "onset_above_band_gap_eV": 0.11, "onset_of_direct_absorption_at_10_per_μm_eV": 1.96, "direct_absorption_at_589_nm_per_μm": 18, "efficiency_of_an_ideal_solar_cell_0.5_μm_thick_by_direct_absorption_percent": 26.2}, "structure": {"cell": {"a": 3.8, "b": 12.958, "c": 10.187}, "sites": [["Ag", "4c", 0, 0.2264, 0.25], ["Cu", "4c", 0, 0.532, 0.25], ["Zr", "4a", 0, 0, 0], ["Se", "4c", 0, 0.911, 0.25], ["Se", "8f", 0, 0.36, 0.5585]], "relaxed_in": "r²SCAN", "starting_structure": "a calculated one from the Open Quantum Materials Database"}, "ground_state": {"method": "r²SCAN", "program": "dft", "energy_above_hull_meV_per_atom": 47, "magnetic_order": "none"}, "notes_on_the_results": {"notes": ["Every transition is moved up by 0.46 eV, which makes the least direct gap 0.90 eV, as in HSE06. The band gap in HSE06 is 0.85 eV, and without phonons nothing is absorbed between the two.", "The transition across r²SCAN's least direct gap, at Γ, is weak: its Kane energy 2|p|²/m is 0.02 eV, as a mean over polarisations (0.05 along a, 0.00 along b and 0.00 along c). The first transition at that point whose mean Kane energy is 1 eV or more lies 0.23 eV higher.", "Some polarisation reaches 1 per μm at 0.94 eV, and at 1.35 eV all of them do, a spread of 0.42 eV. By axis, it is first reached at 0.94 eV along a, 1.13 eV along b and 1.35 eV along c.", "Up to 8 eV, the mean ε₂, smoothed by 0.1 eV, has peaks of 17 at 2.5 eV and 11 at 5.3 eV.", "Light of 589 nm lies above the direct gap, so the index there is the real part of a complex one, which we haven't tested and which can change fast with the wavelength. The mean index doesn't rise from 656 nm to 486, where it is 4.19 and 3.97, so it has no Abbe number.", "Sunlight (AM1.5G) offers 52.3 mA/cm² above the band gap of 0.85 eV, of which a film 500 nm thick on a mirror, with no reflection at its front, absorbs 50.1. With only the radiative loss of a perfect absorber with that gap, a film's efficiency would be 26.2%. That is as uncertain as the absorption near the edge.", "The shift exceeds the gap that it corrects, so the strength of the absorption near the edge is uncertain."]}, "run_times": {"this_property": ["HSE06 single point with band energies (12 atoms, 96 k-points, bands at 1 k-point): 46 s on 16 vCPUs (AMD EPYC).", "HSE06 single point (12 atoms, 96 k-points): 64 s on 16 vCPUs (AMD EPYC).", "r²SCAN single point with independent-particle optics (12 atoms, 144 k-points, 157 bands, k·p interpolation between the k-points): 1.9 min on 4 vCPUs (AMD EPYC).", "r²SCAN single point with independent-particle optics (12 atoms, 144 k-points, 1 k-point for the optics, 26 empty bands): 39 s on 4 vCPUs (AMD EPYC).", "Together these used 40 vCPU-minutes."]}}